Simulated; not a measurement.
{"formula": "Y3AgAl3Si2", "space_group": "P-62m", "property": "relaxed structure and formation energy", "method": {"name": "r²SCAN", "program": "dft", "known_error": "On alloys and other crystals with few anions or none in our tests, it missed measured formation enthalpies by 0.05 eV per atom and volumes by 1.5% on average. Its competing phases and elements may have used any of our builds. Put on one zero, their energies agreed within 0.13 meV per atom in nine of ten, but about one magnetic run in fifty ended in another state."}, "notes": ["A learned potential took the relaxation's first steps, and DFT finished it. No distortion of lower symmetry was looked for, except any that an order of spins or orbitals brings, so the crystal may be unstable against one.", "The hull is built from a list of measured and predicted phases of these elements, in the same method. Most of those were relaxed by a learned potential and then loosely by DFT, which in a few left the potential's cell as it was.", "In our tests the cohesive energies of 22 transition metals missed by 0.4 eV per atom on average, and a compound carries its elements' errors in proportion.", "The states at the Fermi level are averaged over about 0.1 eV.", "The formation energy is relative to hcp Y (ferromagnetic in r²SCAN, unlike the real metal; the moments lower that metal by about 40 meV per Y atom), fcc Ag, fcc Al and diamond Si.", "Our list of phases has no other structure of this formula, so none was compared."], "values": {"formation_energy_eV_per_atom": -0.637, "energy_above_hull_meV_per_atom": 10, "cohesive_energy_eV_per_atom": 4.56, "band_gap_eV": 0.0, "states_at_fermi_level_per_eV_per_atom": 0.42, "unenhanced_sommerfeld_coefficient_mJ_per_K2_per_mol_of_atoms": 0.99, "density_g_per_cm3": 4.75, "volume_Å3_per_atom": 19.89, "magnetic_order": "none", "dimensions_of_bonding": 3, "is_polar": false, "nearest_neighbours_Å": {"Al–Si": 2.69, "Ag–Al": 2.73, "Y–Ag": 2.9}, "neighbours": {"Y": "1 Ag at 2.90 Å, 4 Si at 2.99 Å, 6 Al (2 at 3.19 and 4 at 3.31 Å) and 4 Y at 3.62 Å", "Ag": "6 Al at 2.73 Å and 3 Y at 2.90 Å", "Al": "2 Si at 2.69 Å, 2 Ag at 2.73 Å, 2 Al at 2.93 Å and 6 Y (2 at 3.19 and 4 at 3.31 Å)", "Si": "3 Al at 2.69 Å and 6 Y at 2.99 Å"}, "lowest_mixture_of_other_formulas": [{"formula": "Y3Ag2Al7", "space_group": "R-3m", "share_of_atoms": 0.444, "formation_energy_eV_per_atom": -0.5, "structure_is_by_analogy": true}, {"formula": "Y3AlSi3", "space_group": "Cmcm", "share_of_atoms": 0.259, "formation_energy_eV_per_atom": -0.811, "structure_is_by_analogy": true}, {"formula": "Y2AlSi2", "space_group": "Immm", "share_of_atoms": 0.185, "formation_energy_eV_per_atom": -0.774, "structure_is_from": "the Materials Project"}, {"formula": "YAgSi", "space_group": "P-62m", "share_of_atoms": 0.111, "formation_energy_eV_per_atom": -0.641, "structure_is_from": "the Materials Project"}], "energy_above_that_mixture_meV_per_atom": 10}, "structure": {"cell": {"a": 6.956, "c": 4.272}, "sites": [["Y", "3f", 0.4168, 0, 0], ["Ag", "1a", 0, 0, 0], ["Al", "3g", 0.7566, 0, 0.5], ["Si", "2d", "1/3", "2/3", 0.5]], "relaxed_in": "r²SCAN", "before_relaxation": {"source": "a calculated one from the Alexandria database", "space_group": "P-62m", "cell": {"a": 6.991, "c": 4.271}, "sites": [["Y", "3f", 0.4179, 0, 0], ["Ag", "1a", 0, 0, 0], ["Al", "3g", 0.7553, 0, 0.5], ["Si", "2d", "1/3", "2/3", 0.5]]}}, "notes_on_the_results": {"notes": ["The relaxed crystal is itself among the listed phases, one from Alexandria.", "No lower state came from starting with parallel or opposed spins."]}, "run_times": {"relaxation_and_ground_state": ["The learned potential PET-MAD, first guess at the structure, which DFT may not use (9 atoms): 16 s on 4 vCPUs (AMD EPYC).", "r²SCAN single point, 9 runs: from 8 s (9 atoms, 200 k-points, light settings) to 26 s (18 atoms, 100 k-points, spin-polarised, light settings) on 4 vCPUs (AMD EPYC), summing to 2.3 min.", "r²SCAN single point, 3 runs (18 atoms, 144 k-points, spin-polarised, light settings): 17 to 24 s each on 16 vCPUs (AMD EPYC), summing to 60 s.", "r²SCAN relaxation (9 atoms, 243 k-points, 5 steps): 16 s on 4 vCPUs (AMD EPYC).", "r²SCAN relaxation (9 atoms, 588 k-points, 3 steps): 8 s on 16 vCPUs (AMD EPYC).", "r²SCAN single point with band energies (9 atoms, 324 k-points, bands at 130 k-points): 8 s on 16 vCPUs (AMD EPYC).", "Together these used 32 vCPU-minutes."]}}